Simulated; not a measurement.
{"formula": "Ti3NbN4", "space_group": "Pm-3m", "property": "dilute substitutional solute", "of": {"solute": "Au"}, "method": {"name": "r²SCAN supercell, relaxed in a fixed cell and corrected for its strain", "program": "dft", "known_error": "In pure non-magnetic metals, plain r²SCAN missed 22 measured heats of solution by 0.13 eV on average and up to 0.5, 32 changes of volume by 0.6 Å³ and up to 3.8, with transition metals' the worst, and 18 bindings with a vacancy by 0.07 eV and up to 0.2, and all three heats at saturation were 0.3 to 0.7 eV too high; no compound was checked."}, "notes": ["One atom of Au took the place of one of N or Ti or Nb in a supercell of 72 atoms that repeats every 9.6 Å, and the atoms were relaxed in the fixed cell. Each of four unlike sites was calculated.", "No site between the atoms was calculated. Each relaxation kept its starting symmetry, so a lower form with less would have been missed. Zero-point motion and the entropy of vibrations are left out.", "An element's sites are numbered in the order in which the structure lists them."], "caution": "Some of these results are doubtful; see the notes after them.", "structure": {"cell": {"a": 4.285}, "sites": [["Ti", "3c", 0, 0.5, 0.5], ["Nb", "1a", 0, 0, 0], ["N", "1b", 0.5, 0.5, 0.5], ["N", "3d", 0.5, 0, 0]], "relaxed_in": "r²SCAN", "starting_structure": "an ordered model of a disordered alloy, made by putting other elements into a structure from the Materials Project or the Crystallography Open Database and relaxing it with the learned potential PET-OMat"}, "values": {"replaces": "N", "site": ["N", "1b", 0.5, 0.5, 0.5], "heat_of_solution_from_its_element_eV": 4.86, "chemical_potential_of_the_replaced_atom_for_that_heat_from_its_element_eV": -2.2, "heat_of_solution_at_saturation_eV": 4.87, "change_of_volume_Å3_per_solute_atom": 15.6}, "ground_state": {"method": "r²SCAN", "program": "dft", "energy_above_hull_meV_per_atom": 61, "magnetic_order": "none"}, "notes_on_the_results": {"notes": ["Its heat of solution on N1 is 4.86 eV, counted from fcc Au (space group Fm-3m). That is for the growth of the host that favours the solute most, with a chemical potential, counted from the element at 0 K, of −2.20 eV for N, in equilibrium with solid TiN from the Materials Project and solid Nb₂N from the Materials Project. It would be 4.93 eV on Ti, 5.11 eV on Nb and 5.84 eV on N2, in the growth that favours each. So those differences aren't site preferences. In a growth in which the host is poorest in N, the Au prefers the site of N1 to that of Ti by 1.24 eV. In a growth in which the host is poorest in Ti, the Au prefers the site of Ti to that of Nb by 0.18 eV. In a growth in which the host is poorest in Nb, the Au prefers the site of Ti to that of Nb by 0.18 eV. At saturation the heat on N1 is 4.87 eV, with chemical potentials, counted from the elements at 0 K, of −0.01 eV for Au and −2.20 eV for N, in equilibrium with solid TiN from the Materials Project, solid NbAu₂ from the Materials Project and solid Nb₂N from the Materials Project. The higher that is, the less dissolves. The host lies 61 meV per atom above its competing phases, which set the chemical potentials. Its own atoms' are on average that much higher, and one element's may be several times that, which would shift the heats.", "Relaxing moves the nearest atoms: 6 Ti by 0.28 Å outwards on average. By the cell's stress and the host's bulk modulus, each atom of Au would swell the crystal by 15.6 Å³, or 158% of a mean atom's volume. For the fixed cell's strain, 0.21 eV has been taken off its energy there. For so large a misfit, larger cells changed the heats by up to 0.2 eV in our tests. No moment was put on the solute."]}, "run_times": {"this_property": ["Choice of a supercell: 3 s on 16 vCPUs (Intel Xeon).", "r²SCAN single point, 11 runs: from 18 s (8 atoms, 1,944 k-points) to 3.8 min (72 atoms, 6×6×6 k-mesh) on 16 vCPUs (AMD EPYC), summing to 14 min.", "r²SCAN relaxation in a fixed cell, 8 runs (72 atoms, 3×3×3 k-mesh): from 20 s (5 steps) to 78 s (7 steps) on 16 vCPUs, summing to 5.5 min.", "Together these used 5.2 vCPU-hours.", "Its runs, timed or not, include those on the perfect crystal, but not any shared ones behind its elements' energies and its competing phases."]}}